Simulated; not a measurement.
{"formula": "CuScSnSe3", "space_group": "P2_1/m", "property": "refractive index and optical absorption", "method": {"name": "r²SCAN by independent particles, moved to HSE06's gap, without excitons, local fields, phonons or spin–orbit coupling", "program": "dft", "known_error": "In our tests on 54 crystals with direct gaps over 1.2 eV, it missed the refractive index measured below the gap by 3% on average, while Abbe numbers were about a quarter too high, and absorption near the edge was often only half the measured."}, "notes": ["The onsets share the error of HSE06's gap. In our tests on 80 compounds of Cu or Ag, HSE06 missed the measured gap by 0.35 eV on average, and was usually too narrow.", "Coordinates of k are in the reciprocal axes of the conventional cell.", "The remaining notes are on the crystal's structure and ground state.", "r²SCAN puts Cu's and Ag's filled d levels too high, so such a compound's gap is typically 0.6 to 1.1 eV too narrow, and can close."], "caution": "Some of these results are doubtful; see the notes after them.", "values": {"refractive_index_at_long_wavelengths": 3.3, "electronic_permittivity": 10.9, "refractive_index_at_589_nm": 4.05, "refractive_index_at_589_nm_by_polarisation": {"at 7° from a": 3.65, "along b": 4.1, "nearly perpendicular to the ab plane": 4.37}, "birefringence_at_long_wavelengths": 0.269, "birefringence_at_589_nm": 0.716, "abbe_number": null, "onset_of_direct_absorption_at_1_per_μm_eV": 2.09, "onset_above_band_gap_eV": 0.53, "onset_of_direct_absorption_at_10_per_μm_eV": 2.42, "direct_absorption_at_589_nm_per_μm": 1.2, "efficiency_of_an_ideal_solar_cell_0.5_μm_thick_by_direct_absorption_percent": 18.3}, "structure": {"cell": {"a": 8.185, "b": 3.919, "c": 8.803, "beta": 104.96}, "sites": [["Cu", "2e", 0.0794, 0.25, 0.0819], ["Sc", "2e", 0.6763, 0.25, 0.6658], ["Sn", "2e", 0.1963, 0.25, 0.7407], ["Se", "2e", 0.1046, 0.25, 0.3661], ["Se", "2e", 0.5601, 0.25, 0.3437], ["Se", "2e", 0.7626, 0.25, 0.9809]], "relaxed_in": "r²SCAN", "starting_structure": "a calculated one from the Alexandria database"}, "ground_state": {"method": "r²SCAN", "program": "dft", "energy_above_hull_meV_per_atom": 51, "magnetic_order": "none"}, "notes_on_the_results": {"notes": ["Every transition is moved up by 0.66 eV, which makes the least direct gap 1.73 eV, as in HSE06. The band gap in HSE06 is 1.56 eV, and without phonons nothing is absorbed between the two.", "The transition across r²SCAN's least direct gap, at a point near k = (0, 0, 0.22), is weak: its Kane energy 2|p|²/m is 0.07 eV, as a mean over polarisations. The first transition at that point whose mean Kane energy is 1 eV or more lies 1.51 eV higher.", "Direct absorption that is under 1 per μm, but can still matter in a thick piece, begins at the least direct gap of 1.73 eV.", "Some polarisation reaches 1 per μm at 1.74 eV, but from 1.86 to 2.06 eV none does, and only at 2.21 eV do they all. The first polarisation lies along b and the last along a, 90° apart. In between, the strongest absorption falls back to 0.72 per μm, at 1.94 eV.", "Up to 9 eV, the mean ε₂, smoothed by 0.1 eV, has a peak of 16 at 3.2 eV.", "Light of 589 nm lies above the direct gap, so the index there is the real part of a complex one, which we haven't tested and which can change fast with the wavelength. The mean index rises by 1.0231 from 656 to 486 nm, for an Abbe number of 3.0, which doesn't count, since the crystal absorbs at or near those wavelengths.", "Sunlight (AM1.5G) offers 27.0 mA/cm² above the band gap of 1.56 eV, of which a film 500 nm thick on a mirror, with no reflection at its front, absorbs 15.9 by direct transitions. With only the radiative loss of a perfect absorber with that gap, a film's efficiency would be 18.3%.", "Spin–orbit coupling, which is left out, narrows the band gap by 0.05 eV, but hardly changes the least direct one.", "A weaker band lies below the main absorption, and the onset at 1 per μm may be either's."]}, "run_times": {"this_property": ["HSE06 single point with band energies (12 atoms, 70 k-points, bands at 7 k-points): 29 s on 16 vCPUs (AMD EPYC).", "r²SCAN single point with independent-particle optics (12 atoms, 72 k-points, 154 bands, k·p interpolation between the k-points): 95 s on 4 vCPUs (Intel Xeon).", "r²SCAN single point with independent-particle optics (12 atoms, 72 k-points, 1 k-point for the optics, 28 empty bands): 41 s on 4 vCPUs (Intel Xeon).", "Together these used 17 vCPU-minutes."]}}